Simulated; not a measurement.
{"formula": "RbTiO(AsO4)", "space_group": "Pna2_1", "property": "the electronic and static permittivities, Born charges and optical vibrations at Γ", "method": {"name": "the dielectric response, starting from the crystal as relaxed in PBEsol", "program": "our DFT code", "run_in": "PBEsol", "as_run": ["Our DFT code calculated the response to a field and the vibrations at Γ by perturbation theory in PBEsol, for the relaxed crystal."], "by_quantity": ["birefringence: PBEsol, of the electrons alone, at long wavelengths; in size", "refractive index: PBEsol, of the electrons alone, at long wavelengths"], "in_general": "Perturbation theory gives the electronic permittivity and, except in most magnets, the Born charges. Where it can't take the ground state's functional, another stands in. Harmonic vibrations give the ions' part. Against measurements, r²SCAN's electronic permittivity was typically 5% off (HSE06's 2%), at worst 31% high or 66% low, and the top frequency 3%. Across 120 crystals, r²SCAN's static permittivity was typically 4% off below 20, and 21% above. Our DFT code gives the electrons' response and force constants. A repeat uses VASP. Our own scripts take slopes where runs give only forces or Berry phases, impose symmetry and sum rules, find the modes, and apply Gonze and Lee's formulas."}, "notes": ["Our DFT code calculated the response to a field and the vibrations at Γ by perturbation theory in PBEsol, for the relaxed crystal."], "values": {"electronic_permittivity": 3.89, "static_permittivity": 20.5, "refractive_index": 1.973, "birefringence": 0.123, "lowest_optical_vibration_at_Γ_in_cm⁻¹": 40, "highest_vibration_at_Γ_without_the_longitudinal_shift_in_cm⁻¹": 906, "highest_vibration_at_Γ_with_the_longitudinal_shift_in_cm⁻¹": 908}, "structure": {"cell": {"a": 13.26, "b": 6.679, "c": 10.767}, "sites": [["Rb", "4a", 0.1105, 0.193, 0], ["Rb", "4a", 0.1204, 0.7809, 0.2496], ["Ti", "4a", 0.1278, 0.5048, 0.5651], ["Ti", "4a", 0.2469, 0.7645, 0.816], ["As", "4a", 0.0008, 0.3321, 0.3105], ["As", "4a", 0.1795, 0.0072, 0.558], ["O", "4a", 0.0096, 0.5347, 0.6762], ["O", "4a", 0.013, 0.4961, 0.4276], ["O", "4a", 0.1007, 0.8214, 0.8333], ["O", "4a", 0.1053, 0.1872, 0.2891], ["O", "4a", 0.1065, 0.2082, 0.5903], ["O", "4a", 0.1083, 0.8046, 0.5218], ["O", "4a", 0.2175, 0.5646, 0.6805], ["O", "4a", 0.2173, 0.4488, 0.4315], ["O", "4a", 0.241, 0.542, 0.9346], ["O", "4a", 0.2425, 0.4634, 0.1804]], "relaxed_in": "PBEsol", "starting_structure": "a measured one from the Crystallography Open Database"}, "notes_on_the_results": {"notes": ["Electronic permittivity ε∞, with the ions held: 3.71 along a, 3.78 along b and 4.19 along c, with a mean of 3.89. Well below the gap and above the vibrations, the mean gives a refractive index of 1.973, and the birefringence is 0.123.", "Born charges in e, as means over directions, with their range over an element's sites: Rb +1.29 to +1.30, Ti +5.74 to +6.05, As +3.90 to +4.00, O −2.83 to −1.98.", "Static permittivity, with the ions free and the cell held: 14.6 along a, 17.4 along b and 29.7 along c, with a mean of 20.5. Of the 16.6 that the ions add to the mean, 1.66 comes from the vibration at 208 cm⁻¹ (kinetic energy 60% O, 21% As and 18% Ti) and 1.57 from that at 163 cm⁻¹ (51% O, 35% Ti and 13% As). The lowest vibration that adds 0.1 or more is at 40 cm⁻¹ (36% Rb, 34% O, 15% Ti and 15% As), and adds 0.28. The polar vibrations' mean frequency, weighted by what each adds and taken over inverse squares, is 136 cm⁻¹.", "Optical vibrations at Γ, without the longitudinal shift, run from 40 to 906 cm⁻¹, and number 189. The lowest one's kinetic energy is 36% Rb, 34% O, 15% Ti and 15% As, and the highest one's 86% O and 11% As. With the field that a long polar wave brings, the highest frequency in any direction is 908 cm⁻¹."]}, "run_times": {"this_calculation": ["Our DFT code, PBEsol DFPT Γ-point phonons, permittivity and Born charges with their ground state (64 atoms, 12 k-points, further k-points of its own for the field's response): 22 min on 16 vCPUs (Intel Xeon)."]}}